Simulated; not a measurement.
{"formula": "Nb6VSn", "space_group": "Cmmm", "property": "relaxed structure and formation energy", "method": {"name": "r²SCAN", "program": "dft", "known_error": "On alloys and other crystals with few anions or none in our tests, it missed measured formation enthalpies by 0.05 eV per atom and volumes by 1.5% on average. Its competing phases and elements may have used any of our builds. Put on one zero, their energies agreed within 0.13 meV per atom in nine of ten, but about one magnetic run in fifty ended in another state."}, "notes": ["A learned potential took the relaxation's first steps, and DFT finished it. No distortion of lower symmetry was looked for, except any that an order of spins or orbitals brings, so the crystal may be unstable against one.", "The values with spin–orbit coupling rest on a further run, with no atom moved. All the others leave it out.", "The hull is built from a list of measured and predicted phases of these elements, in the same method. Most of those were relaxed by a learned potential and then loosely by DFT, which in a few left the potential's cell as it was.", "In our tests the cohesive energies of 22 transition metals missed by 0.4 eV per atom on average, and a compound carries its elements' errors in proportion.", "The states at the Fermi level are averaged over about 0.1 eV.", "A label such as Nb1 counts that element's sites, in the structure's order.", "The formation energy is relative to bcc Nb, bcc V and grey Sn.", "Our list of phases has no other structure of this formula, so none was compared.", "r²SCAN puts grey tin, the reference for Sn, about 0.1 eV per atom too far below white tin, the metal (against the real difference in Mehl et al., arXiv:2010.07168). So a metal's formation energy can be about 0.1 eV too high for each Sn atom, as our fit to measured intermetallics also finds, with a wide scatter. That changes its energy above the hull only where elemental Sn is a competing phase."], "values": {"formation_energy_eV_per_atom": -0.068, "energy_above_hull_meV_per_atom": 62, "cohesive_energy_eV_per_atom": 5.88, "band_gap_eV": 0.0, "states_at_fermi_level_per_eV_per_atom": 0.84, "unenhanced_sommerfeld_coefficient_mJ_per_K2_per_mol_of_atoms": 1.98, "density_g_per_cm3": 8.47, "volume_Å3_per_atom": 17.82, "magnetic_order": "none", "formation_energy_with_spin_orbit_eV_per_atom": -0.069, "band_gap_with_spin_orbit_eV": 0.0, "states_at_fermi_level_with_spin_orbit_per_eV_per_atom": 0.84, "dimensions_of_bonding": 3, "is_polar": false, "nearest_neighbours_Å": {"Nb–V": 2.71, "Nb–Nb": 2.82, "Nb–Sn": 2.87}, "neighbours": {"Nb1": "10 Nb (4 at 2.83, 4 at 3.26 and 2 at 3.38 Å), 2 V at 2.87 Å and 2 Sn at 2.87 Å", "Nb2": "2 V at 2.71 Å, 9 Nb (2 at 2.82, 3 at 2.93 and 4 at 3.26 Å) and 2 Sn at 2.97 Å", "Nb3": "10 Nb (8 at 2.82 to 2.93 and 2 at 3.38 Å), 2 Sn at 3.18 Å and 2 V at 3.32 Å", "V": "12 Nb (4 at 2.71, 4 at 2.87 and 4 at 3.32 Å) and 2 Sn at 3.38 Å", "Sn": "12 Nb (4 at 2.87, 4 at 2.97 and 4 at 3.18 Å) and 2 V at 3.38 Å"}, "lowest_mixture_of_other_formulas": [{"formula": "Nb12VSn3", "space_group": "Pmmm", "share_of_atoms": 0.667, "formation_energy_eV_per_atom": -0.183, "structure_is_from": "Alexandria"}, {"formula": "Nb", "share_of_atoms": 0.208}, {"formula": "NbV2", "space_group": "P6_3/mmc", "share_of_atoms": 0.125, "formation_energy_eV_per_atom": -0.063, "structure_is_by_analogy": true}], "energy_above_that_mixture_meV_per_atom": 62}, "structure": {"cell": {"a": 6.759, "b": 9.277, "c": 4.548}, "sites": [["Nb", "4e", 0.25, 0.25, 0], ["Nb", "4h", 0.2171, 0, 0.5], ["Nb", "4j", 0, 0.2602, 0.5], ["V", "2a", 0, 0, 0], ["Sn", "2b", 0.5, 0, 0]], "relaxed_in": "r²SCAN", "before_relaxation": {"source": "a calculated one from the Alexandria database", "space_group": "Cmmm", "cell": {"a": 6.838, "b": 9.281, "c": 4.559}, "sites": [["Nb", "4e", 0.25, 0.25, 0], ["Nb", "4h", 0.2165, 0, 0.5], ["Nb", "4j", 0, 0.2603, 0.5], ["V", "2a", 0, 0, 0], ["Sn", "2b", 0.5, 0, 0]]}}, "notes_on_the_results": {"notes": ["No lower state came from starting with parallel or opposed spins."]}, "run_times": {"relaxation_and_ground_state": ["The learned potential PET-OMat, first guess at the structure, which DFT may not use (8 atoms): 9 s on 4 vCPUs (AMD EPYC).", "r²SCAN single point, 19 runs (8 atoms): from 10 s (240 k-points, light settings) to 60 s (240 k-points, spin-polarised, light settings) on 4 vCPUs (Intel Xeon), summing to 7.8 min.", "r²SCAN single point, 8 runs (spin-polarised): from 19 s (16 atoms, 126 k-points, light settings) to 1.9 min (16 atoms, 128 k-points, light settings) on 16 vCPUs (Intel Xeon), summing to 7.8 min.", "r²SCAN relaxation (8 atoms, 256 k-points, 6 steps): 14 s on 16 vCPUs (Intel Xeon).", "r²SCAN single point with band energies (8 atoms, 288 k-points, bands at 249 k-points): 16 s on 16 vCPUs (Intel Xeon).", "r²SCAN single point with density of states (8 atoms, 175 k-points, 1,400-point k-mesh for the density of states): 10 s on 16 vCPUs (Intel Xeon).", "r²SCAN+SOC single point with density of states (8 atoms, 175 k-points, 1,400-point k-mesh for the density of states): 29 s on 16 vCPUs (Intel Xeon).", "Together these used 2.9 vCPU-hours."]}}